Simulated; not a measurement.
{"formula": "Y4MgMn3O12", "space_group": "P-1", "property": "electronic permittivity and Born charges", "method": {"name": "HSE06 perturbation theory, with the ions held, on the structure from r²SCAN+U (U = 1.7 eV on Mn), in its magnetic order", "program": "dft", "known_error": "In our tests of HSE06 on 15 magnetic insulators, beside four in which it gave no value or didn't finish, the electronic permittivity was typically 6% from the measured one, and no crystal's mean error was much over 10%, except in two compounds of Eu, whose values were 20 and 51% too high."}, "notes": ["The indices and the reflectance, at normal incidence, hold well below the gap and above the vibrations, and the polarisability is by Clausius and Mossotti's relation. A single permittivity is a mean over directions, and the single index and the reflectance follow from the mean electronic permittivity. The principal indices are listed lowest first, and the birefringence is their spread.", "Tensors have x along a and y in the plane of a and b, and a Born tensor is that of the atom at its site's listed position, with a row for each direction of the field. An element's sites are numbered in the structure's order.", "The structure's stability wasn't tested in HSE06.", "The remaining notes are on the crystal's structure and ground state.", "In our tests on oxides, the gap in r²SCAN with a U missed measured ones by 0.5 eV on average, and was about as often too wide as too narrow.", "r²SCAN+U can choose the wrong magnetic order, or give one to a crystal that really has none."], "caution": "Some of these results are doubtful; see the notes after them.", "structure": {"cell": {"a": 5.25, "b": 5.606, "c": 7.553, "alpha": 89.69, "beta": 89.55, "gamma": 89.34}, "sites": [["Y", "2i", 0.0211, 0.5743, 0.7534], ["Y", "2i", 0.4849, 0.0699, 0.7498], ["Mg", "1a", 0, 0, 0], ["Mn", "1b", 0, 0, 0.5], ["Mn", "1e", 0.5, 0.5, 0], ["Mn", "1h", 0.5, 0.5, 0.5], ["O", "2i", 0.1041, 0.0348, 0.2568], ["O", "2i", 0.2071, 0.3199, 0.5574], ["O", "2i", 0.2068, 0.3135, 0.9474], ["O", "2i", 0.3039, 0.8123, 0.5528], ["O", "2i", 0.3176, 0.7907, 0.9418], ["O", "2i", 0.3871, 0.5386, 0.2404]], "relaxed_in": "r²SCAN+U (U = 1.7 eV on Mn)", "starting_structure": "a guess, made by putting other elements into another crystal's structure, and relaxing or resizing it with learned potentials"}, "values": {"electronic_permittivity": 5.03, "refractive_index": 2.24, "principal_refractive_indices": [2.206, 2.225, 2.298], "birefringence": 0.093, "reflectance_below_the_gap": 0.147, "electronic_polarisability_Å3_per_formula_unit": 30.4, "electronic_permittivity_tensor": [[5.02, 0.07, -0.13], [0.07, 4.9, -0.07], [-0.13, -0.07, 5.19]], "born_charges_e": [{"site": "Y1", "mean": 3.8, "tensor": [[4.44, -0.54, 0.05], [-0.01, 3.3, -0.18], [-0.22, -0.35, 3.65]]}, {"site": "Y2", "mean": 3.85, "tensor": [[3.54, 0.23, 0.06], [0.1, 4.35, 0], [-0.06, 0.36, 3.67]]}, {"site": "Mg", "mean": 2.45, "tensor": [[2.45, 0.29, -0.39], [-0.23, 2.63, 0.07], [0.26, 0.13, 2.27]]}, {"site": "Mn1", "mean": 3.34, "tensor": [[3.68, 0.03, 0.1], [-0.18, 3.17, -0.47], [-0.15, -0.16, 3.16]]}, {"site": "Mn2", "mean": 3.88, "tensor": [[3.64, -0.01, -0.09], [-0.26, 3.79, 0.02], [-0.4, 0.22, 4.21]]}, {"site": "Mn3", "mean": 3.51, "tensor": [[3.65, -0.18, -0.62], [0.34, 3.28, -0.3], [-0.26, -0.13, 3.61]]}, {"site": "O1", "mean": -2.38, "tensor": [[-2.44, 0.2, 0.27], [0.35, -2.14, 0.16], [0.35, 0.13, -2.55]]}, {"site": "O2", "mean": -2.44, "tensor": [[-2.89, -0.32, 0.24], [-0.72, -2.41, 0.09], [0.12, -0.03, -2.04]]}, {"site": "O3", "mean": -2.27, "tensor": [[-2.68, -0.34, -0.01], [-0.36, -2.19, -0.03], [-0.2, -0.06, -1.94]]}, {"site": "O4", "mean": -2.43, "tensor": [[-2.59, 0.52, -0.15], [0.6, -2.62, -0.04], [-0.05, -0.16, -2.08]]}, {"site": "O5", "mean": -2.31, "tensor": [[-2.02, 0.37, -0.28], [0.37, -3.0, 0.49], [-0.35, 0.4, -1.92]]}, {"site": "O6", "mean": -2.4, "tensor": [[-2.08, -0.19, 0.3], [-0.17, -1.72, -0.16], [0.69, -0.32, -3.41]]}]}, "ground_state": {"method": "r²SCAN+U", "program": "dft", "energy_above_hull_meV_per_atom": 8, "magnetic_order": "ferromagnetic"}, "notes_on_the_results": {"notes": ["Where the gap without exact exchange is narrow or closed, as it is here, HSE06's electronic permittivity can be far off.", "The remaining notes are on the crystal's structure and ground state.", "The gap depends on the magnetic order: on the k-points of the final runs in r²SCAN+U, an order with opposed spins at +9.7 meV per Mn has a gap about 0.3 eV wider than the given order's."]}, "run_times": {"this_property": ["HSE06 single point (20 atoms, 36 k-points, spin-polarised): 5.8 min on 16 vCPUs (AMD EPYC).", "HSE06 DFPT permittivity and Born charges with their ground state (20 atoms, 36 k-points, further k-points of its own for the field's response, spin-polarised): 14 min on 32 vCPUs (AMD EPYC).", "Together these used 8.8 vCPU-hours."]}}